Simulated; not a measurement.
{"formula": "FeSc2SnO6", "space_group": "P1", "property": "surface energy and band edges", "of": {"face": "(1 0 -1)", "terminations": ["O, with O at 0.14 Å and 2 Sc at 0.42 Å beneath it as cut", "2 O, with FeSn at 0.37 Å beneath it as cut"]}, "method": {"name": "r²SCAN+U (U = 2.5 eV on Fe) on a slab", "program": "dft"}, "notes": ["The cut breaks 6.6 Sc–O (2.04 to 2.09 Å), 3.3 Fe–O (2.14 Å) and 3.3 Sn–O (2.03 Å) bonds per nm², for the two new faces together.", "The slab's two sides differ, so its energy and stress are their means, and any pair of numbers is in the order of the terminations.", "With a U, the d or f electrons at a face may have several states, and no other was sought.", "The slab is bare and stoichiometric. A learned potential (PET-OMat) chose its cut.", "The values leave out spin–orbit coupling.", "The remaining notes are on the crystal's structure and ground state.", "In our tests on oxides, the gap in r²SCAN with a U missed measured ones by 0.5 eV on average, and was about as often too wide as too narrow.", "r²SCAN+U can choose the wrong magnetic order, or give one to a crystal that really has none."], "caution": "Some of these results are doubtful; see the notes after them.", "structure": {"cell": {"a": 5.304, "b": 5.328, "c": 5.647, "alpha": 117.23, "beta": 90.97, "gamma": 119.58}, "sites": [["Fe", "1a", 0, 0, 0], ["Sc", "1a", 0.2157, 0.4295, 0.6376], ["Sc", "1a", 0.7182, 0.4359, 0.1409], ["Sn", "1a", 0.5092, 0.0151, 0.5178], ["O", "1a", 0.1214, 0.5377, 0.3304], ["O", "1a", 0.322, 0.2213, 0.817], ["O", "1a", 0.4091, 0.2099, 0.3197], ["O", "1a", 0.6083, 0.9163, 0.8233], ["O", "1a", 0.8006, 0.9155, 0.331], ["O", "1a", 0.9067, 0.5001, 0.8161]], "relaxed_in": "r²SCAN+U (U = 2.5 eV on Fe)", "starting_structure": "a calculated one from the Alexandria database", "slab": {"atoms": 100, "thickness_A": 19.5, "surface_cell": {"a": 5.33, "b": 11.31, "gamma": 88.7}}}, "values": {"mean_surface_energy_J_per_m2": null, "ionisation_energy_eV": null, "electron_affinity_eV": null}, "ground_state": {"method": "r²SCAN+U", "program": "dft", "energy_above_hull_meV_per_atom": 44, "magnetic_order": "antiferromagnetic"}, "notes_on_the_results": {"notes": ["Those differ slightly, which adds to the error of any difference between the runs, and can by itself fail a check.", "As cut, the slab has an electric field inside, from a polar cut or from charge that passes between its sides, and it wasn't relaxed. Another termination of this face needn't have one. Such a field tilts a slab's levels, and makes its energy depend on its thickness. So its figures are unreliable, and none is given as a value.", "The remaining notes are on the crystal's structure and ground state.", "The lowest calculated mixture of competing phases rests on the fitted energy of Fe, with which that metal's compounds are usually off by 0.1 eV for each of its atoms, and seldom by over 0.3. Alloys and other metal-rich compounds of Fe are left out in r²SCAN+U, and one of them might lower the mixture."], "on_the_method": {"known_error": "None applies, since it gives no value."}}, "run_times": {"this_property": ["The learned potential PET-OMat, first guess at the structure, which DFT may not use (20 atoms): 9 s on 4 vCPUs (AMD EPYC).", "The learned potential PET-OMat, screening and relaxations of candidate slabs, 6 runs: from 67 s (at most 96 atoms, 1 face) to 5.3 min (at most 96 atoms, 12 faces) on 16 vCPUs (AMD EPYC), summing to 13 min.", "r²SCAN+U single point, 18 runs (spin-polarised): from 10 s (20 atoms, 48 k-points) to 23 min (60 atoms, 121 k-points, cell with vacuum) on 16 vCPUs, summing to 2.2 h.", "r²SCAN+U single point, 4 runs (100 atoms, 66 k-points, spin-polarised, cell with vacuum): 15 to 32 min each on 32 vCPUs, summing to 89 min.", "r²SCAN+U single point, with its SCF unconverged (60 atoms, 16 k-points, spin-polarised, cell with vacuum): 7.4 min on 16 vCPUs (AMD EPYC).", "r²SCAN+U single point, 2 runs (60 atoms, spin-polarised, cell with vacuum): 50 min (16 k-points) and 94 min (121 k-points) on 32 vCPUs (Intel Xeon).", "r²SCAN+U relaxation in a fixed cell, with its SCF unconverged (40 atoms, 16 k-points, spin-polarised, cell with vacuum): 2.7 min on 16 vCPUs (AMD EPYC).", "r²SCAN+U relaxation in a fixed cell (40 atoms, 16 k-points, spin-polarised, cell with vacuum, 12 steps): 82 min on 32 vCPUs (Intel Xeon).", "r²SCAN+U relaxation in a fixed cell, 4 runs (spin-polarised): from 77 s (20 atoms, 48 k-points, 6 steps) to 25 min (60 atoms, 49 k-points, cell with vacuum, 8 steps) on 16 vCPUs (Intel Xeon), summing to 48 min.", "r²SCAN+U single point with band energies (20 atoms, 32 k-points, bands at 1 k-point, spin-polarised): 8 s on 16 vCPUs (AMD EPYC).", "HSE06 single point, 2 runs (20 atoms, 32 k-points, spin-polarised): 56 to 86 s each on 16 vCPUs.", "PBEsol+U single point, 2 runs (20 atoms, 12 k-points, spin-polarised): 14 to 21 s each on 4 vCPUs (AMD EPYC).", "PBEsol+U search for the lowest filling of the orbitals (20 atoms, 12 k-points, spin-polarised, light settings): 35 s on 4 vCPUs (AMD EPYC).", "Together these used 223 vCPU-hours.", "These runs were for 8 cuts of its faces together."]}}